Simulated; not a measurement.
{"material": "amorphous SiO₂/largely crystalline HfO₂ with an oxide layer of 75% Y and 25% Gd", "family": "dipole layers between amorphous silica and largely crystalline hafnia", "design": {"dopant": "Y", "codopant": "Gd", "share": 25}, "added_cations_1e14_per_cm2": {"Gd": 1.81, "Y": 5.44}, "method": "Learned potentials made this structure. NEP89 quenched the two films, and PET-MAD relaxed them, and then, with every mass set to 25 u, melted the middle of the stack at 5000 K, held it at 3200 K for 4.5 ps, cooled it to 1400 K in 9 ps and then to 100 K, and relaxed it. r²SCAN in VASP at 420 eV (PAW, Γ point, dipole correction) then relaxed it for up to 12 steps, towards 0.12 eV/Å. Atoms tagged 0 stayed where the potentials put them, and those tagged 2 moved as one body. A threshold shift is the vacuum step of a blank, which is the same stack with a layer of HfO₂, less this stack's. The learned potential is poor for open 4f shells, so it melted Y in place of Gd, and only the DFT relaxation tells the two apart. There Gd is trivalent, with its 4f electrons held in the core, so their levels are left out of the gap. Our DFT code has no PAW file of Eu, Gd or Yb with 4f in the core, so VASP calculated these cells. The undoped ones are our DFT code's.", "check_against_measurements": "This method missed its check: for six elements, differences between mean shifts were 0.32 V off, where 0.25 was allowed and predicting no change gives 0.44. That supports a large change's direction, and not its size. The other quantities are unchecked. Measured with Gd alone, in other stacks: about −0.35 V from a cap of unknown dose, though +0.11 V without the gate's silicon overlayer (Caraveo-Frescas et al., Applied Physics Letters, 2012). Measured with Y alone, in other stacks: −0.14 V for 0.1 nm of its oxide, and −0.22 V for 0.7 nm (Zheng et al., IEEE Transactions on Electron Devices, 2022).", "limits": "There is no silicon channel, gate metal or fixed charge, and the layer was put at the interface by hand. The potentials have no explicit long-range electrostatics. PET-MAD's energies favour large dipoles more than r²SCAN's do, so it probably exaggerates differences between layers. The slab's free faces can set its gap. The melt's height is fixed by an assumed volume for each oxide, which the added thickness mostly repeats.", "note": "This is one small glass. Its step scatters from glass to glass by 0.6 to 1.2 V, depending on the layer, so only the mean of many is a prediction. A state's shares are of its weight inside VASP's PAW spheres, and another division would give other shares.", "zero_of_the_shifts": "The blank only adds HfO₂ to HfO₂, which should shift nothing, yet its vacuum step lies 0.26 ± 0.05 V from that of the stack with no layer, for an unknown cause. So the zero of these shifts is unsure by about that much, and those from the blank were mostly more negative than the measured ones.", "threshold_shift_of_all_cells_V": {"mean": -0.417, "standard_error": 0.066, "cells": 128, "mean_from_the_stack_with_no_layer": -0.152}, "r2SCAN": {"vacuum_step_hafnia_less_silica_eV": -1.537, "slab_gap_eV": 4.438, "highest_filled_state_shares": {"O": 0.97, "Si": 0.01, "Hf": 0.0, "Y": 0.02, "Gd": 0.0}, "lowest_empty_state_shares": {"O": 0.2, "Si": 0.01, "Hf": 0.47, "Y": 0.14, "Gd": 0.19}, "threshold_shift_V": -0.089, "largest_force_left_eV_per_angstrom": 0.123, "dopants": {"Gd": {"effective_coordination_number": 5.6, "oxygen_bond_angstrom": 2.289, "share_of_its_oxygens_on_Si": 0.2, "share_of_its_oxygens_on_Hf": 0.7}, "Y": {"effective_coordination_number": 5.01, "oxygen_bond_angstrom": 2.252, "share_of_its_oxygens_on_Si": 0.48, "share_of_its_oxygens_on_Hf": 0.56}}, "Si_O_Si_bridges": 41, "oxygens_on_one_Si": 14, "O_O_bonds": 0}, "structure_from_the_learned_potentials": {"cell_angstrom": [10.5, 10.5, 29.0], "elements": "O O O Si O Si Si Si O O O O O O Si O Si Si O O O O O O Si O Si O O Si Si Si O Si O O O Si Si O O O O O O O O Si O O O Si O Si O O O O O O Si O Si O Si O Si O Si O Si O O O O O O O Hf O O O O O O Hf Hf Hf O Hf O Hf O O Hf O O O O O O O O O O Hf O O Hf O O O O Hf O Hf Hf O O O O Hf O Hf O O Hf O O O Hf Hf O O Hf Hf Hf Hf O Hf Hf O O Hf O Y O O Y Y Y O O O O Gd O O Gd O Y O Y O", "tags": "10100011111111100111100011000101010111110011101110101110000000100111000011211211212212221111122212121121122211221111222221211221111121222221222111111111111111111111", "positions_angstrom": [[5.53, 10.035, 15.251], [4.009, 0.845, 5.617], [2.363, 8.303, 14.862], [4.506, 9.771, 5.732], [3.148, 3.468, 6.084], [2.521, 4.906, 6.681], [3.347, 4.983, 9.648], [9.497, 2.904, 9.048], [8.532, 2.629, 18.48], [1.502, 8.108, 9.482], [0.203, 1.962, 14.33], [8.409, 7.342, 13.063], [2.286, 5.896, 10.465], [1.481, 4.126, 14.166], [6.343, 1.304, 11.896], [4.399, 2.02, 7.977], [7.486, 9.611, 5.923], [4.56, 1.126, 9.431], [5.491, 1.838, 10.576], [2.967, 1.037, 10.088], [9.493, 8.546, 10.21], [7.993, 0.663, 5.782], [10.472, 0.589, 6.167], [8.596, 8.468, 5.509], [5.104, 0.994, 14.691], [6.429, 7.246, 11.27], [9.773, 7.464, 6.065], [3.448, 8.718, 5.021], [9.188, 4.302, 8.194], [10.417, 0.325, 14.441], [3.411, 1.947, 6.68], [7.214, 6.456, 12.468], [0.634, 7.739, 5.176], [1.933, 2.327, 10.383], [2.069, 1.305, 7.338], [0.548, 10.207, 13.068], [1.991, 8.042, 12.134], [6.204, 6.216, 15.299], [2.373, 7.511, 10.685], [8.644, 3.01, 10.394], [2.666, 6.396, 5.973], [0.243, 10.16, 8.562], [7.716, 5.072, 11.808], [2.984, 3.497, 10.069], [1.46, 2.421, 11.967], [9.349, 5.873, 5.992], [3.97, 7.892, 10.557], [0.63, 3.131, 13.216], [9.358, 4.029, 16.553], [8.902, 1.745, 8.06], [5.41, 10.18, 9.389], [9.834, 4.478, 6.706], [4.836, 5.416, 10.15], [8.303, 3.585, 11.858], [0.564, 2.56, 9.491], [1.863, 9.152, 6.861], [10.144, 7.732, 7.642], [6.03, 9.548, 5.15], [9.42, 3.087, 5.901], [0.948, 4.583, 6.855], [9.185, 1.55, 6.46], [3.348, 5.159, 8.038], [5.259, 6.979, 10.194], [7.209, 9.273, 7.486], [2.166, 7.961, 5.747], [6.176, 2.058, 15.326], [0.02, 8.592, 9.002], [9.698, 3.701, 12.709], [1.078, 0.036, 7.222], [4.611, 9.432, 7.33], [5.838, 8.989, 8.284], [5.655, 7.423, 8.673], [3.127, 9.715, 17.97], [8.947, 10.162, 14.422], [1.642, 4.278, 23.927], [8.572, 1.054, 16.657], [8.521, 9.395, 18.177], [4.081, 0.769, 23.977], [9.605, 0.762, 18.512], [8.287, 7.738, 20.079], [1.678, 2.531, 21.97], [5.874, 9.664, 18.157], [1.641, 0.778, 23.923], [6.894, 7.772, 23.928], [3.105, 0.712, 20.111], [5.519, 4.272, 22.454], [0.271, 4.275, 22.451], [8.187, 6.021, 23.551], [0.538, 4.124, 20.312], [9.748, 4.308, 18.66], [5.749, 0.821, 20.261], [1.91, 6.052, 19.897], [5.68, 5.979, 18.359], [4.084, 4.271, 23.978], [5.519, 0.77, 22.455], [9.332, 0.774, 23.979], [8.272, 0.707, 19.999], [1.68, 9.523, 21.969], [7.246, 7.402, 15.775], [9.335, 4.273, 23.977], [10.302, 7.741, 16.556], [3.032, 7.734, 19.816], [9.65, 2.526, 22.161], [0.532, 0.819, 20.237], [5.773, 4.17, 20.294], [8.185, 9.521, 23.553], [9.655, 9.526, 22.164], [4.402, 2.521, 22.164], [7.124, 9.45, 19.827], [2.962, 4.381, 19.574], [6.929, 6.023, 21.968], [9.653, 6.023, 22.158], [0.491, 5.97, 18.508], [7.1, 2.602, 19.931], [5.783, 7.846, 20.265], [7.586, 2.809, 16.55], [8.184, 2.523, 23.554], [4.404, 9.52, 22.161], [6.93, 9.517, 21.97], [6.894, 4.275, 23.924], [1.643, 7.772, 23.921], [4.502, 0.701, 18.621], [1.68, 6.02, 21.965], [9.762, 7.735, 18.683], [0.526, 7.821, 20.331], [4.404, 6.021, 22.161], [0.268, 0.776, 22.454], [0.592, 2.464, 18.162], [0.539, 9.526, 18.383], [3.257, 2.182, 18.06], [1.947, 9.52, 19.879], [1.892, 2.482, 19.761], [9.335, 7.771, 23.974], [8.289, 4.406, 20.087], [0.271, 7.772, 22.449], [5.522, 7.77, 22.454], [2.935, 6.02, 23.55], [2.934, 2.522, 23.552], [4.084, 7.77, 23.978], [7.026, 6.048, 19.825], [2.935, 9.519, 23.552], [6.927, 2.521, 21.971], [6.891, 0.772, 23.924], [1.578, 8.79, 16.626], [8.528, 6.089, 18.132], [2.63, 9.681, 13.29], [5.171, 0.966, 13.032], [3.503, 1.229, 14.981], [4.516, 4.152, 18.051], [8.99, 6.058, 15.91], [8.981, 9.266, 12.145], [6.928, 4.832, 15.844], [7.351, 0.08, 11.734], [2.55, 7.099, 17.215], [4.75, 6.565, 15.854], [2.76, 6.017, 15.281], [6.135, 6.133, 13.666], [6.035, 2.439, 18.073], [4.525, 7.794, 18.076], [0.874, 0.064, 15.748], [7.489, 9.654, 16.051], [7.196, 2.595, 12.484], [1.989, 2.462, 16.04], [3.102, 4.256, 16.404]]}, "structure_after_r2SCAN": {"cell_angstrom": [10.5, 10.5, 29.0], "elements": "O O O Si O Si Si Si O O O O O O Si O Si Si O O O O O O Si O Si O O Si Si Si O Si O O O Si Si O O O O O O O O Si O O O Si O Si O O O O O O Si O Si O Si O Si O Si O Si O O O O O O O Hf O O O O O O Hf Hf Hf O Hf O Hf O O Hf O O O O O O O O O O Hf O O Hf O O O O Hf O Hf Hf O O O O Hf O Hf O O Hf O O O Hf Hf O O Hf Hf Hf Hf O Hf Hf O O Hf O Y O O Y Y Y O O O O Gd O O Gd O Y O Y O", "tags": "10100011111111100111100011000101010111110011101110101110000000100111000011211211212212221111122212121121122211221111222221211221111121222221222111111111111111111111", "positions_angstrom": [[5.087, 9.786, 14.841], [4.009, 0.845, 5.617], [2.085, 8.195, 14.736], [4.506, 9.771, 5.732], [3.148, 3.468, 6.084], [2.521, 4.906, 6.681], [3.335, 4.933, 9.639], [9.471, 2.903, 9.029], [8.148, 2.448, 18.15], [1.486, 8.108, 9.474], [-0.145, 1.78, 14.074], [8.238, 6.943, 13.183], [2.225, 5.828, 10.401], [1.203, 3.94, 14.024], [6.218, 1.186, 11.786], [4.399, 2.02, 7.977], [7.486, 9.611, 5.923], [4.526, 1.106, 9.391], [5.489, 1.856, 10.47], [2.933, 1.002, 10.029], [9.443, 8.473, 10.164], [7.993, 0.663, 5.782], [10.472, 0.589, 6.167], [8.596, 8.468, 5.509], [4.736, 0.807, 14.401], [6.432, 7.242, 11.242], [9.773, 7.464, 6.065], [3.448, 8.718, 5.021], [9.188, 4.302, 8.194], [10.076, 0.145, 14.221], [3.411, 1.947, 6.68], [6.989, 6.243, 12.423], [0.634, 7.739, 5.176], [1.889, 2.279, 10.316], [2.069, 1.305, 7.338], [0.257, 9.989, 12.893], [1.891, 7.839, 12.122], [5.76, 6.036, 15.114], [2.319, 7.43, 10.656], [8.536, 2.908, 10.317], [2.666, 6.396, 5.973], [0.243, 10.16, 8.562], [7.405, 4.884, 11.679], [2.963, 3.453, 10.079], [1.301, 2.289, 11.86], [9.349, 5.873, 5.992], [3.915, 7.839, 10.563], [0.379, 2.972, 13.042], [8.925, 3.893, 16.205], [8.902, 1.745, 8.06], [5.365, 10.153, 9.389], [9.834, 4.478, 6.706], [4.809, 5.402, 10.159], [8.12, 3.457, 11.757], [0.542, 2.589, 9.423], [1.863, 9.152, 6.861], [10.144, 7.732, 7.642], [6.03, 9.548, 5.15], [9.42, 3.087, 5.901], [0.948, 4.583, 6.855], [9.185, 1.55, 6.46], [3.348, 5.159, 8.038], [5.224, 6.969, 10.176], [7.209, 9.273, 7.486], [2.166, 7.961, 5.747], [5.804, 1.801, 15.11], [0.008, 8.591, 8.992], [9.517, 3.694, 12.561], [1.078, 0.036, 7.222], [4.611, 9.432, 7.33], [5.838, 8.989, 8.284], [5.655, 7.423, 8.673], [2.691, 9.552, 17.668], [8.614, 9.954, 14.195], [1.196, 4.085, 23.54], [8.191, 0.888, 16.337], [8.101, 9.212, 17.835], [3.635, 0.576, 23.59], [9.2, 0.578, 18.164], [7.855, 7.574, 19.742], [1.231, 2.338, 21.583], [5.462, 9.535, 17.791], [1.195, 0.585, 23.536], [6.448, 7.58, 23.541], [2.665, 0.537, 19.793], [5.073, 4.079, 22.067], [-0.176, 4.082, 22.064], [7.741, 5.828, 23.164], [0.073, 3.907, 19.941], [9.312, 4.15, 18.303], [5.318, 0.623, 19.918], [1.491, 5.918, 19.5], [5.289, 5.787, 18.032], [3.638, 4.078, 23.591], [5.072, 0.577, 22.068], [8.885, 0.581, 23.592], [7.834, 0.526, 19.622], [1.233, 9.33, 21.582], [6.768, 7.244, 15.61], [8.888, 4.08, 23.59], [9.901, 7.546, 16.227], [2.612, 7.59, 19.534], [9.204, 2.333, 21.774], [0.091, 0.654, 19.878], [5.337, 3.966, 19.937], [7.739, 9.328, 23.166], [9.209, 9.333, 21.777], [3.956, 2.328, 21.777], [6.7, 9.279, 19.465], [2.502, 4.209, 19.262], [6.483, 5.831, 21.581], [9.207, 5.83, 21.771], [0.037, 5.78, 18.169], [6.695, 2.417, 19.572], [5.359, 7.679, 19.882], [7.203, 2.638, 16.258], [7.738, 2.33, 23.167], [3.957, 9.327, 21.774], [6.484, 9.324, 21.583], [6.447, 4.082, 23.537], [1.197, 7.579, 23.534], [4.065, 0.519, 18.314], [1.234, 5.827, 21.578], [9.312, 7.545, 18.342], [0.092, 7.616, 19.966], [3.958, 5.828, 21.774], [-0.178, 0.584, 22.067], [0.196, 2.277, 17.794], [0.094, 9.331, 18.091], [2.861, 2.005, 17.765], [1.528, 9.347, 19.548], [1.452, 2.32, 19.42], [8.889, 7.578, 23.587], [7.844, 4.219, 19.723], [-0.176, 7.579, 22.062], [5.076, 7.577, 22.067], [2.488, 5.827, 23.163], [2.487, 2.33, 23.165], [3.637, 7.577, 23.591], [6.634, 5.873, 19.467], [2.489, 9.326, 23.165], [6.481, 2.328, 21.584], [6.444, 0.579, 23.537], [1.162, 8.61, 16.394], [8.1, 5.915, 17.817], [2.389, 9.577, 13.197], [4.922, 0.886, 12.77], [3.129, 1.044, 14.656], [4.125, 3.968, 17.798], [8.572, 5.946, 15.505], [8.67, 8.972, 12.054], [6.46, 4.633, 15.614], [7.166, -0.087, 11.636], [2.067, 6.893, 17.044], [4.285, 6.375, 15.6], [2.285, 5.832, 15.004], [5.77, 5.978, 13.471], [5.644, 2.253, 17.759], [4.125, 7.618, 17.746], [0.489, -0.085, 15.56], [7.039, 9.518, 15.766], [7.131, 2.396, 12.454], [1.614, 2.296, 15.817], [2.694, 4.104, 16.195]]}, "run_times": ["melt and quench of 2 cells with the learned potential PET-MAD, 64 runs (164 atoms): 2,762 to 4,802 s each on 4 vCPUs (AMD EPYC, Intel Xeon).", "r²SCAN relaxation in VASP, 128 runs (164 atoms): 996 to 7,577 s each on 16 vCPUs (AMD EPYC, Intel Xeon).", "HSE06 single point in VASP, 4 runs (164 atoms): 1,537 to 2,194 s each on 16 vCPUs (AMD EPYC, Intel Xeon)."]}